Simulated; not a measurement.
{"step": "CH3CH(CH3)CH3* → CH3CH(CH2)CH3* + H*", "abbreviations": {"CH3CH(CH2)CH3": "isobutyl, C4H9"}, "face": "NiAl(110)", "about": "Part of a network of reactions for the thermal atomic layer deposition of NiAl on itself. The slab was cut from the crystal at rev-vdW-DF2's lattice (a = 2.881 Å), and is 6.2 Å thick, with its lowest 50% of atoms held and Al and Ni outermost. In rev-vdW-DF2 it had the lowest surface energy of 8 endings of 5 low-index faces that aren't polar, each in its smallest cell, at chemical potentials midway between those of the film's equilibria with its two neighbouring solids. In rev-vdW-DF2's tests of this slab with Cl, CO and an adatom, a finer k-mesh than the energies' moved an energy of adsorption by up to 0.02 eV (1.2%), a wider cell (where the site was the same) by 0.01 eV (1.1%), and more held layers by 0.04 eV (2.9%), where the percentages are of those energies' mean size.", "method": "Plane-wave PAW DFT in our DFT code. rev-vdW-DF2 made the structures and vibrations, from starts that learned potentials proposed, and r²SCAN+rVV10, optB88-vdW and RPBE are single points on those structures. optB88-vdW is close kin to rev-vdW-DF2, so their agreement shows little, and RPBE has no dispersion, so it binds large fragments too weakly. A star marks what is adsorbed. Each fragment is alone in its cell on a clean face, where a film that grows is crowded and rough. Energies are electronic, with no zero-point energy unless they say so. The slab is Al32Ni32, with its lowest 32 atoms held, in a cell of 0.94 nm² by 25 Å, with a dipole correction. Its k-mesh is 2×2 shifted for structures and 3×3 for energies, which are extrapolated from a Gaussian smearing of 0.2 eV. Each energy had a search for lower electronic states. rev-vdW-DF2's also tested for a magnet, and the other methods have spin only where it found one. Wavenumbers are with the slab held still, so by the reduced mass the stretch of a bond to one of its atoms is too low, by up to about half where that atom is much the lighter. Reactants and products are each at their lowest found, and apart, from runs that aren't among those timed here. Free molecules and solids were relaxed in rev-vdW-DF2 too, in cells and meshes of their own, and each method has one cutoff for them and the slab. Atoms count as bonded within 1.22 times the sum of their covalent radii plus 0.1 Å, and hollows of different stacking aren't told apart.", "search": "The learned potential PET-MAD began 18 scans and 40 guesses with the bonds half made, and refined the lowest, which it also tried at 24 other places. Another learned potential climbed from 32 copies of the lowest tops. DFT tried 4 of the lowest paths, and a lower one may exist. Moves between sites and conformers are taken to be faster than the step. One calculator jumped between all these structures, which is the likely cause of any warning on its trajectory's energy.", "known_errors": ["Against 15 barriers of small molecules on Ru, Rh, Ir and NiAl, derived from measurements (three are those of functionals that match molecular beams, one of them RPBE), the mean absolute error was 0.41 eV (46% of the mean size) in rev-vdW-DF2, 0.50 (55%) in r²SCAN+rVV10, 0.35 (39%) in optB88-vdW and 0.16 (18%) in RPBE. On average rev-vdW-DF2 put the 7 from the gas 0.56 eV (77%) too low, the 5 splittings on the surface 0.29 eV (31%) too low and the 3 recombinations 0.28 eV (22%) too high. In rev-vdW-DF2, 29 differences between them of over 0.2 eV (0.87 on average) were 58% off, and 86% had the right sign. So rev-vdW-DF2 missed our pass mark (0.2 eV and 25%, with differences under 50% off and 85% right in sign). RPBE met it. Trends between faces are barely tested. No measured case had a halogen, a precursor or a large ligand, or was on Mo or a silicide.", "A random 162 steps were searched again on PET-MAD alone, about three times as hard and from another seed. In rev-vdW-DF2 its top was over 0.1 eV lower (about 14% of a typical barrier) in 24, and that much higher in 11. Only 10 of the lower ones were converged saddles that lead to the products, and those were at most 0.5 eV lower.", "As a test of the program alone, VASP made r²SCAN+rVV10 single points on the same structures for 1099 steps of smaller fragments without spin. Its barriers differed from our DFT code's by a mean 0.004 eV (0.6% of their mean size), and by at most 0.03."], "outcome": "The top is a saddle that was converged on DFT's forces, with a negative curvature along its mode. DFT relaxations from its two sides gave the structures before and after it. Those could stop at 0.05 eV/Å, so either may be a shelf and no true minimum.", "top_above_the_reactants_eV": {"rev-vdW-DF2": 1.39, "r²SCAN+rVV10": 1.34, "optB88-vdW": 1.5, "RPBE": 1.61, "range": "0.27 eV, 18% of their mean size (0.16 eV without RPBE)"}, "top_above_the_free_molecule_eV": {"rev-vdW-DF2": 1.02, "r²SCAN+rVV10": 0.95, "optB88-vdW": 1.05, "RPBE": 1.84, "range": "0.89 eV, 73% of their mean size (0.10 eV without RPBE)", "signs": "agree"}, "reaction_energy_eV": {"rev-vdW-DF2": 0.73, "r²SCAN+rVV10": 0.57, "optB88-vdW": 0.82, "RPBE": 1.06, "range": "0.49 eV, 62% of their mean size (0.25 eV without RPBE)", "signs": "agree"}, "rates": {"about": "By transition-state theory, at kT/h over the highest in free energy of the top and the two sides, with no tunnelling, diffusion or count of equivalent paths. Where two fragments meet, a constant is per site, and is to be multiplied by both coverages. The adsorbate's atoms vibrate harmonically on a rigid slab, with imaginary modes and those under 50 cm⁻¹ raised to that, which understates the entropy of what is loosely bound.", "°C": [200, 300, 400], "forward": {"rev-vdW-DF2_zero_point_change_to_the_top_eV": -0.16, "rev-vdW-DF2_prefactor_over_the_top_at_300_°C_per_s": "1.1e+12", "log10_rate_constant_per_s": {"rev-vdW-DF2": [-1.1, 1.2, 2.9], "r²SCAN+rVV10": [-0.6, 1.7, 3.3], "optB88-vdW": [-2.3, 0.2, 2.0], "RPBE": [-3.5, -0.8, 1.2], "range": [2.9, 2.5, 2.1], "range_without_RPBE": [1.7, 1.5, 1.3]}}, "backward": {"rev-vdW-DF2_zero_point_change_to_the_top_eV": 0.01, "rev-vdW-DF2_prefactor_over_the_top_at_300_°C_per_s": "1.5e+13", "log10_rate_constant_per_s": {"rev-vdW-DF2": [6.0, 7.3, 8.2], "r²SCAN+rVV10": [4.9, 6.4, 7.4], "optB88-vdW": [5.8, 7.1, 8.1], "RPBE": [7.1, 8.2, 9.0], "range": [2.2, 1.8, 1.6], "range_without_RPBE": [1.1, 0.9, 0.8]}}, "from_the_gas": {"about": "Of an ideal gas that is trapped at every collision, and then either leaves or takes this step, on 15 sites a nm².", "collisions_per_site_and_s_at_10_Pa": [11000.0, 9600.0, 8900.0], "log10_chance_per_collision": {"rev-vdW-DF2": [-12.8, -11.0, -9.7], "r²SCAN+rVV10": [-12.0, -10.4, -9.2], "optB88-vdW": [-13.1, -11.3, -9.9], "RPBE": [-21.5, -18.2, -15.8], "range": [9.5, 7.8, 6.6], "range_without_RPBE": [1.1, 0.9, 0.7]}}}, "in_rev-vdW-DF2": {"apart": {"CH3CH(CH3)CH3*": "no bond to the slab", "CH3CH(CH2)CH3*": "C to 1 Al and 1 Ni", "H*": "H to 1 Al and 2 Ni"}, "along_the_path": {"before": {"eV_against_the_top_on_the_structures_mesh": -1.35, "parting_C7–H8_Å": 1.1, "bonded": "no bond to the slab"}, "top": {"eV_against_the_top_on_the_structures_mesh": 0.0, "parting_C7–H8_Å": 1.67, "bonded": "C to 1 Ni; H to 1 Ni"}, "after": {"eV_against_the_top_on_the_structures_mesh": -0.61, "parting_C7–H8_Å": 3.08, "bonded": "C to 1 Al; H to 1 Al and 2 Ni"}}, "at_the_top": {"bonds_to_the_slab_Å": {"C7–Ni(s)": [2.18], "H8–Ni(s)": [1.55]}, "own_bonds_Å": {"C1–C5": 1.53, "C5–C7": 1.53, "C5–C11": 1.53}, "bader_charge_e": -0.26, "bader_charges_e": {"C1": 0.01, "C5": 0.07, "C7": -0.17, "C11": 0.03}, "work_function_eV": {"clean": 4.89, "with_it": 4.36}, "d_band_centre_of_the_bonded_atoms_when_clean_eV": -1.53, "largest_move_of_a_slab_atom_Å": 0.26, "wavenumbers_cm-1": "962i 30 49 62 104 135 206 231 280 349 384 439 533 698 810 894 925 937 991 1027 1115 1149 1170 1284 1291 1346 1365 1403 1427 1435 1446 1449 1653 2802 2902 2928 2947 2966 2995 3001 3003 3019", "structure_Å": "C1 0.00 0.00 3.46; H2 0.34 -0.90 4.00; H3 -0.70 0.55 4.12; H4 -0.57 -0.33 2.57; C5 1.18 0.89 3.08; H6 1.89 0.28 2.48; C7 0.74 2.10 2.26; H8 0.04 1.20 1.04; H9 1.49 2.91 2.30; H10 -0.22 2.51 2.61; C11 1.95 1.36 4.32; H12 2.29 0.50 4.92; H13 2.83 1.96 4.05; H14 1.30 1.98 4.96; Ni(s) 0.83 2.12 0.08"}}, "notes": ["In RPBE the reactant lies above the free molecule at this structure, so that method's rates here mean little.", "No barrier was sought between the gas and its adsorbed state."], "run_times": ["a search for a fragment's poses with the learned potential PET-MAD (78 atoms): 420 s on 16 vCPUs (AMD EPYC).", "a search for a step's saddles with the learned potential PET-MAD (78 atoms): 1,298 s on 16 vCPUs (AMD EPYC).", "rev-vdW-DF2 search for a saddle and its ends in our DFT code, with the learned potential PET-MAD choosing the steps, 2 runs (78 atoms): 793 to 904 s each on 16 vCPUs (AMD EPYC).", "rev-vdW-DF2 relaxation of a slab in our DFT code (64 atoms): 23 s on 16 vCPUs (AMD EPYC).", "rev-vdW-DF2 single point on a slab in our DFT code, with a search for lower electronic states, 3 runs (64 to 78 atoms): 12 to 273 s each on 16 vCPUs (AMD EPYC).", "r²SCAN+rVV10 single point on a slab in our DFT code, with a search for lower electronic states, 2 runs (64 to 78 atoms): 68 to 141 s each on 16 vCPUs (AMD EPYC).", "optB88-vdW single point on a slab in our DFT code, with a search for lower electronic states, 2 runs (64 to 78 atoms): 25 to 58 s each on 16 vCPUs (AMD EPYC).", "RPBE single point on a slab in our DFT code, with a search for lower electronic states, 2 runs (64 to 78 atoms): 17 to 42 s each on 16 vCPUs (AMD EPYC).", "searches for saddles and their ends with a learned potential, and not DFT (78 atoms): 24 s on one shared H100.", "rev-vdW-DF2 force constants of an adsorbate by finite differences in our DFT code, 3 runs (78 atoms): 370 to 417 s each on 16 vCPUs (AMD EPYC)."]}